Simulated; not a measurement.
{"formula": "TiTaN2", "space_group": "P4/mmm", "property": "phonon spectrum", "method": {"name": "harmonic phonons by finite displacements in r²SCAN", "program": "Our DFT code for the forces and phonopy 4.13 for the dynamical matrices, with our own scripts for the force constants, their interpolation and the sums", "known_error": "In our tests of r²SCAN, 11 of 136 crystals with a measured structure had an imaginary mode, and in 7 crystals whose lowest mode was at 20i to 73i cm⁻¹, VASP's lay within 9 cm⁻¹ of it. Those tests had phonopy's usual interpolation, and not this one, which hasn't been tested against measurement. It's least sure for the softest sound waves, which it can make too stiff or too soft, above all in layers, chains or molecules."}, "notes": ["The force constants are from frozen waves at 10 distinct wavevectors, on a superlattice that is at least 12 Å across. The softest waves were calculated again with more k-points.", "The electrons are smeared by 0.15 eV, which weakens any anomaly that comes from the Fermi surface.", "The zone's boundary is listed only where a wave doubles the cell.", "In a metal an imaginary mode can depend on the functional: in our test on a compound without moments, one of about 70i cm⁻¹ in r²SCAN was a real 75 in PBEsol.", "The k-points can move a metal's low modes far: in our tests a denser mesh raised one by half in one metal, and made a large imaginary one real in another.", "A negative frequency is an imaginary one.", "Wavevectors q are in the reciprocal axes of the conventional cell.", "The values leave out spin–orbit coupling."], "caution": "Some of these results are doubtful; see the notes after them.", "values": {"has_imaginary_modes": true, "most_imaginary_frequency_cm-1": -37, "most_imaginary_at": "q = (1/2, 1/4, 1/4)", "highest_frequency_cm-1": 638, "optical_frequencies_at_gamma_cm-1": [134, 159, 159, 468, 468, 484, 522, 522, 532], "frequencies_at_zone_boundary_cm-1": {"M": [-28, -28, 114, 193, 193, 194, 499, 499, 514, 525, 525, 538], "A": [57, 57, 139, 218, 218, 242, 481, 481, 512, 512, 548, 629], "R": [94, 99, 102, 134, 151, 151, 486, 499, 509, 574, 606, 622], "Z": [98, 98, 134, 174, 174, 227, 468, 468, 504, 504, 535, 620], "X": [109, 122, 138, 169, 178, 208, 479, 504, 509, 520, 590, 631]}, "dispersion_cm-1": {"(ζ, 0, 0)": {"ζ = 0": [0, 0, 0, 134, 159, 159, 468, 468, 484, 522, 522, 532], "ζ = 1/8*": [70, 71, 100, 131, 146, 162, 483, 483, 492, 527, 541, 542], "ζ = 1/4*": [84, 97, 127, 143, 160, 191, 496, 500, 504, 519, 577, 585], "ζ = 3/8*": [105, 108, 133, 160, 192, 193, 485, 507, 510, 516, 590, 619], "ζ = 1/2": [109, 122, 138, 169, 178, 208, 479, 504, 509, 520, 590, 631]}, "(ζ, ζ, 0)": {"ζ = 0": [0, 0, 0, 134, 159, 159, 468, 468, 484, 522, 522, 532], "ζ = 1/8*": [84, 92, 120, 147, 159, 172, 478, 493, 498, 523, 523, 586], "ζ = 1/4": [97, 106, 147, 184, 189, 200, 478, 492, 510, 516, 518, 638], "ζ = 3/8*": [-26, 67, 101, 175, 176, 180, 491, 508, 514, 514, 533, 581], "ζ = 5/12*": [-39, 30, 107, 180, 181, 184, 495, 507, 512, 520, 536, 554], "ζ = 1/2": [-28, -28, 114, 193, 193, 194, 499, 499, 514, 525, 525, 538]}, "(0, 0, ζ)": {"ζ = 0": [0, 0, 0, 134, 159, 159, 468, 468, 484, 522, 522, 532], "ζ = 1/8*": [56, 56, 72, 131, 152, 152, 472, 472, 499, 520, 520, 542], "ζ = 1/4*": [84, 84, 93, 151, 151, 168, 475, 475, 516, 516, 522, 574], "ζ = 3/8*": [92, 92, 119, 167, 167, 210, 471, 471, 508, 508, 532, 607], "ζ = 1/2": [98, 98, 134, 174, 174, 227, 468, 468, 504, 504, 535, 620]}}, "density_of_states": {"bin_width_cm-1": 40, "percent_of_modes": [1, 4, 16, 13, 12, 3, 0, 0, 0, 0, 0, 2, 23, 10, 7, 7], "percent_imaginary": 1.6}, "mean_frequency_cm-1": null, "zero_point_energy_meV_per_atom": null, "vibrational_entropy_J_per_K_mol_atoms": null, "isochoric_heat_capacity_J_per_K_mol_atoms": null}, "structure": {"cell": {"a": 3.061, "c": 4.31}, "sites": [["Ti", "1a", 0, 0, 0], ["Ta", "1d", 0.5, 0.5, 0.5], ["N", "1b", 0, 0, 0.5], ["N", "1c", 0.5, 0.5, 0]], "relaxed_in": "r²SCAN", "starting_structure": "an ordered model of a disordered alloy, made by putting other elements into a structure from the Materials Project or the Crystallography Open Database and relaxing it with the learned potential PET-OMat"}, "ground_state": {"method": "r²SCAN", "program": "our DFT code", "energy_above_hull_meV_per_atom": 154, "magnetic_order": "none"}, "notes_on_the_results": {"notes": ["For the interpolation, each force constant is shared among its pair's periodic images, with weights that fall as the seventh power of their distance, and the shares are then adjusted to meet Born and Huang's conditions of rotational invariance and zero stress. That leaves the modes at the superlattice's own wavevectors as they were calculated.", "There are imaginary modes at 2 of the 10 wavevectors that were calculated. The lowest calculated mode is 37i cm⁻¹ at q = (1/2, 1/4, 1/4). It has 90% of its kinetic energy on Ta, and moves the atoms mostly perpendicular to c. Ta moves furthest. So the crystal, as calculated, would distort at 0 K, unless zero-point motion prevents it. Heat can make such a structure stable, which harmonic phonons can't show. The interpolation between the waves goes down to 64i cm⁻¹, which may be its own error.", "The sums over the modes don't count as values, since they need every mode to be real. With every imaginary mode, which is 1.6% of all, taken as a real one of the same size, the sums over the zone give a mean frequency of 332 cm⁻¹, a zero-point energy of 61.8 meV per atom, and at 298 K an entropy of 23.2 and a heat capacity of 19.4 J/(K·mol of atoms). The lowest gap in the spectrum runs from 242 to 463 cm⁻¹.", "The dispersion's lines are in the reciprocal axes of the conventional cell, and run from Γ up to the wave that doubles the primitive cell. A point with * is interpolated, which is least sure for the lowest branches, and can make a real mode imaginary, or an imaginary one real. A mode with * that lies below the lowest calculated one may be the interpolation's own error. Here the interpolation may well make the lowest modes too soft."]}, "run_times": {"this_property": ["Our DFT code, r²SCAN single point, 2 runs (4 atoms): 9 s (4,000 k-points) and 17 s (9,600 k-points) on 4 vCPUs (AMD EPYC).", "Our DFT code, r²SCAN single point, 36 runs: from 13 s (4 atoms, 4,000 k-points) to 2.4 min (16 atoms, 2,400 k-points) on 16 vCPUs, summing to 28 min.", "phonopy, phonon spectrum and thermal properties from given force constants (4 atoms): 2 s on 4 vCPUs (AMD EPYC).", "phonopy, phonon spectrum and thermal properties from given force constants (4 atoms): 1 s on 1 vCPU (Intel Xeon).", "phonopy, phonon density of states from given force constants (4 atoms): 1 s on 1 vCPU (Intel Xeon).", "phonopy, phonon dispersion from given force constants (4 atoms): 1 s on 1 vCPU (Intel Xeon).", "Together these used 7.5 vCPU-hours."]}}